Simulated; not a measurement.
{"step": "Ga–H → bare Ga + H in a nearby bond, in a cell of charge +1", "site": "a dangling bond on Ga, backed by three As", "place": "0.8 Å into the In₀.₅Ga₀.₅As from interface 2, the lower (110) face of In₀.₅Ga₀.₅As under Al₂O₃", "stack": "Al₂O₃ on In₀.₅Ga₀.₅As(110)", "series": ["H that leaves one passivated site, to end in a nearby bond (at H118, a dangling bond on Ga, backed by three As) in a stack of Al₂O₃ on In₀.₅Ga₀.₅As(110), by the charge", "the step X–H → bare X + H in a nearby bond, in a cell of charge +1 (X is the site's own atom), at the dangling bonds in a stack of Al₂O₃ on In₀.₅Ga₀.₅As(110)"], "model": "The clean cell has 262 atoms and is 11.8 × 12.5 Å in the plane. It repeats 18 Å of In₀.₅Ga₀.₅As and 12 Å of amorphous Al₂O₃, with no vacuum. The cell is a periodic stack of 18 Å of In₀.₅Ga₀.₅As(110), at its own r²SCAN lattice in the plane, and 12 Å of amorphous Al₂O₃, of about 3.2 g/cm³. The alloy is ordered, with In and Ga in alternate (110) planes, and Ga in the outer ones. The channel's two faces have 8 Ga–O, 4 As–Al, 2 Ga–H and 2 As–H bonds. The film has just enough oxygen to close every shell. The learned potentials NEP89 and PET-MAD melted the film and cooled it over about 110 ps, with restraints that kept the faces' chosen bonds, the layers and a small dipole, and kept it from crystallising. It was chosen from several such quenches for a clean gap and a weak field in the channel, in r²SCAN. r²SCAN made and undid 12 defects in it, to let it settle, and relaxed its atoms and its period. A real interface has many local structures, and this is only one model. Its faces' As was allowed to bond to the film's metal but not to O, which sets a large dipole. Six As and two Ga atoms there are threefold. In HSE06 the film's bands, and probably its defects' levels with them, lie 1.5 eV lower against the channel than on a cation-terminated (001) face, and the barrier for electrons is 1.2 eV in place of 2.8. Measured barriers are nearer the latter.", "method": "Plane-wave PAW DFT in our DFT code, with waves that fade out about a cutoff of 510 eV and end at 561, the one k-point (¼, ¼, ¼) and 0.01 eV of Gaussian smearing. A model of springs sketched routes for this step, with its possible partners and the sides from which they meet. A learned potential followed those, and proposed 4 routes. The meta-GGA r²SCAN took a single point at each one's top, and relaxed the ends of each, with all atoms free in a fixed lattice. It ran a climbing-image nudged elastic band of five inner images on 2 of them, and the one with about the lowest top is given, with a preference for the named bonds and for low ends. The screened hybrid HSE06 then relaxed that route's ends and band again. The values in the double range-separated hybrid HISS are single points on HSE06's structures. A charge's periodic images are removed by this study's own solution of Komsa and Pasquarello's model for layered dielectrics. A band edge is the bulk's in the same functional, lined up by the potential in its layer. Every functional's start, top and end were solved with a search for lower electronic states. This is one step at one site of one model, and another mechanism can be lower. The energies have no vibrations, tunnelling or temperature.", "known_errors": "Against 10 measured activation energies of H₂'s reaction with dangling bonds and of the H's loss, with zero-point terms, HSE06 was 0.35 eV off on average (16% of their size). That missed our marks, but beat predicting no change between like cases. The others' mean misses were: HISS 0.36 eV (17%), r²SCAN 0.39 eV (18%). At the Si and Ge of a channel, its barriers counted from H₂ in the gas were on average 0.33 eV too low (21%), and its energies to free an H atom 0.48 eV too high (18%). Some of the measured barriers count from H₂ dissolved in the oxide, which could move that first error by 0.1 eV (6%) either way. Those are all in Si, SiGe, SiC or SiO₂, and no other material's, passivant's or step's energy was checked. This stack's HSE06 barrier for holes from In₀.₅Ga₀.₅As into amorphous Al₂O₃, as a mean over its interfaces, is 1.04 eV (39%) over one laboratory's measurement. This stack's HSE06 barrier for electrons from the valence edge of In₀.₅Ga₀.₅As into amorphous Al₂O₃, as a mean over its interfaces, is 1.63 eV (48%) under the median of 2 laboratories' measurements. In 162 cases drawn at random, a wider search from another seed found a top over 0.1 eV lower in r²SCAN for 11, by up to 1.05 eV (65% of its barrier). In 124 cases, VASP's r²SCAN barrier on the same structures differed by 0.01 eV on average (0.9%).", "notes": ["In HSE06 and r²SCAN H263 ends on As6 alone, and not midway in a bond.", "In HSE06 an atom over 5 Å away moves by over 0.4 Å between the ends, so the energies may include a change in the stack itself.", "In HSE06, HISS and r²SCAN the start has spin or a change of bonds elsewhere in the stack. Its energy then depends on this thin cell, so no barrier or reaction energy uses it.", "In HSE06, HISS and r²SCAN the top has spin or a change of bonds elsewhere in the stack. Its energy then depends on this thin cell, so no barrier or reaction energy uses it.", "In HSE06, HISS and r²SCAN the end has spin or a change of bonds elsewhere in the stack. Its energy then depends on this thin cell, so no barrier or reaction energy uses it."], "conventions": "The reaction energy is the end's less the start's. Each is this route's own local minimum, with the reactants or the products side by side, and their lowest form can lie well under it. Atoms keep their numbers in the clean stack, but for added ones and the site's own H, which follow those, and z runs across the layers. Each near atom is given in one periodic image, so a bond may cross the cell's edge. An IAO charge is an atom's charge in our DFT code's intrinsic atomic orbitals. This thin cell's gap is wider than the bulk's, so it can hold a carrier on atoms that it would leave in a thick layer.", "bonds_in_HSE06": {"broken": ["Ga4–As6", "Ga5–H263"], "formed": ["As6–H263"]}, "paths": {"HSE06": {"distance_along_it_angstrom": [0.0, 0.97, 2.09, 3.0, 4.14, 5.08, 5.82], "uncorrected_energy_eV": [0.0, 0.39, 0.92, 0.76, 0.75, 1.09, 0.88], "lengths_angstrom": {"Ga4–As6": [2.43, 2.42, 2.41, 2.42, 2.43, 2.57, 2.86], "Ga4–H263": [4.6, 4.27, 3.57, 3.02, 2.74, 2.49, 2.4], "Ga5–H263": [1.57, 1.56, 1.59, 2.01, 2.32, 2.51, 2.7], "As6–H263": [3.36, 3.02, 2.27, 1.57, 1.53, 1.53, 1.53]}}, "r²SCAN": {"distance_along_it_angstrom": [0.0, 0.97, 2.44, 3.41, 4.35, 5.26, 6.2], "uncorrected_energy_eV": [0.0, 0.45, 0.87, 0.79, 0.87, 1.16, 0.98], "lengths_angstrom": {"Ga4–As6": [2.43, 2.41, 2.42, 2.43, 2.46, 2.63, 2.86], "Ga4–H263": [4.59, 4.09, 3.18, 2.85, 2.67, 2.54, 2.39], "Ga5–H263": [1.57, 1.55, 1.81, 2.16, 2.44, 2.6, 2.7], "As6–H263": [3.36, 2.88, 1.68, 1.54, 1.53, 1.52, 1.53]}}}, "hydrogen's_vibrations_in_r²SCAN": {"moving_atoms_with_all_others_held": ["H263"], "harmonic_modes_per_cm": {"start": [537, 557, 1858], "top": [532, 585, 2074], "end": [503, 611, 2029]}, "note": "The top's unstable mode needs atoms that are held here, so it isn't among these, and the top's zero-point term keeps a mode too many.", "zero_point_energy_to_add_eV": {"barrier": {"H": 0.015, "D": 0.01}, "reverse_barrier": {"H": 0.003, "D": 0.002}, "reaction_energy": {"H": 0.012, "D": 0.008}}}, "electrons_in_HSE06": {"gap of In₀.₅Ga₀.₅As, eV": 0.52, "start": {"iao_charges": {"H263": -0.12, "Ga5": 0.08, "Ga4": 0.27, "As6": -0.29}, "hirshfeld_spins": {"As105": 0.68}}, "top": {"iao_charges": {"H263": 0.02, "Ga5": 0.2, "Ga4": 0.24, "As6": -0.14}, "hirshfeld_spins": {"Ga5": 0.17, "Ga4": 0.15, "As1": 0.1, "As3": 0.1}}, "end": {"iao_charges": {"H263": 0.04, "Ga5": 0.23, "Ga4": 0.22, "As6": -0.16}, "hirshfeld_spins": {"Ga4": 0.31, "As3": 0.17, "As16": 0.09, "O117": 0.05}}}, "ends_in_HSE06": {"start": [{"atom": "H263", "bonds_angstrom": {"Ga5": 1.574}}, {"atom": "Ga5", "bonds_angstrom": {"H263": 1.574, "As17": 2.488, "As6": 2.531, "As1": 2.54}, "bond_angles_degrees": [104.2, 107.3, 107.6, 107.8, 114.2, 115.2]}, {"atom": "Ga4", "bonds_angstrom": {"As6": 2.43, "As16": 2.453, "As3": 2.46}, "bond_angles_degrees": [118.7, 118.8, 119.1]}, {"atom": "As6", "bonds_angstrom": {"Ga4": 2.43, "Ga5": 2.531, "In15": 2.621}, "bond_angles_degrees": [90.5, 101.1, 113.1]}], "end": [{"atom": "H263", "bonds_angstrom": {"As6": 1.532}}, {"atom": "Ga5", "bonds_angstrom": {"As1": 2.395, "As17": 2.42, "As6": 2.449}, "bond_angles_degrees": [112.0, 117.3, 129.8]}, {"atom": "Ga4", "bonds_angstrom": {"As3": 2.515, "As16": 2.559}, "bond_angles_degrees": [116.9]}, {"atom": "As6", "bonds_angstrom": {"H263": 1.532, "Ga5": 2.449, "In15": 2.684}, "bond_angles_degrees": [80.3, 81.8, 93.0]}]}, "near_atoms_in_HSE06_angstrom": {"start": {"H263": [1.16, -2.05, -2.16], "As6": [-1.38, -0.02, -1.31], "Ga4": [-0.28, 2.05, -0.66], "Ga5": [0.09, -2.06, -1.01], "As16": [1.41, 1.99, 1.12], "As17": [1.44, -2.1, 1.08], "In15": [-2.73, -0.04, 0.94], "In21": [3.06, -0.05, 0.96], "As26": [-1.26, -0.06, 3.12], "Ga30": [0.07, 2.03, 3.2], "Ga27": [0.12, -2.13, 3.15], "O117": [1.3, 1.73, -3.47], "Al257": [0.29, 0.71, -4.42], "O233": [-0.55, -0.88, -4.5], "As3": [-1.38, 4.19, -1.19], "As1": [-1.36, -4.12, -1.35], "In13": [-2.84, 4.1, 0.99], "In18": [-2.78, -4.13, 0.86], "In19": [2.84, 4.14, 1.18], "O139": [-3.15, 0.42, -4.34], "Al177": [-2.26, -1.04, -4.78], "O122": [-4.79, -1.26, -2.58], "Al149": [2.32, 2.88, -4.25], "O202": [1.92, -2.41, -4.85], "Al179": [-4.63, 0.38, -3.3], "Al255": [0.34, -2.24, -5.29], "Ga2": [-0.26, -6.15, -0.62], "O116": [-0.06, 5.13, -3.66], "O207": [1.98, -5.29, -2.92], "O261": [-0.45, -3.86, -5.19], "Al221": [3.5, -4.55, -3.07]}, "top, those over 0.1 Å from the start": {"H263": [0.0, 0.0, 0.0], "As6": [-1.06, -0.04, -1.11], "Ga4": [-0.13, 2.34, -0.83], "Ga5": [-0.1, -2.4, -0.72], "As17": [1.55, -2.14, 1.1], "As3": [-1.46, 4.33, -1.21], "As1": [-1.45, -4.3, -1.34], "Ga2": [-0.22, -6.19, -0.52]}, "end, those over 0.1 Å from the start": {"H263": [-0.18, 0.37, 0.03], "As6": [-1.15, -0.07, -1.06], "Ga4": [0.21, 2.43, -1.13], "Ga5": [-0.22, -2.27, -0.5], "As17": [1.56, -2.11, 1.13], "In15": [-2.8, -0.08, 1.06], "In21": [3.09, 0.05, 0.95], "As3": [-1.44, 4.32, -1.22], "In18": [-2.83, -4.17, 0.95]}}, "other_routes_in_r²SCAN": ["Its top lies 0.13 eV over the given one's."], "run_times": ["r²SCAN relaxation in our DFT code (262 atoms): 150 s on 16 vCPUs (AMD EPYC).", "r²SCAN single point with a search for lower states in our DFT code (262 atoms): 126 s on 32 vCPUs (AMD EPYC).", "sketches of the reaction's routes from a model of springs: 5 s on 2 vCPUs (AMD EPYC).", "searches for saddles and their ends with a learned potential, and not DFT (262 atoms): 40 s on one shared H100.", "r²SCAN single point in our DFT code, 4 runs (262 atoms): 106 to 257 s each on 32 vCPUs (AMD EPYC, Intel Xeon).", "r²SCAN relaxation of a reaction's end in our DFT code, 8 runs (262 atoms): 212 to 1,718 s each on 32 vCPUs (AMD EPYC, Intel Xeon).", "r²SCAN elastic band in our DFT code, 2 runs (262 atoms): 6,184 to 24,640 s each on 32 vCPUs (Intel Xeon).", "r²SCAN single point with a search for lower states in our DFT code, 3 runs (262 atoms): 19 to 22 s each on one H100.", "HSE06 relaxation in our DFT code (262 atoms): 30 s on one H200.", "HSE06 single point with a search for lower states in our DFT code (262 atoms): 59 s on one H200.", "HSE06 relaxation of a reaction's end in our DFT code, 2 runs (262 atoms): 33 to 37 s each on one H100.", "HSE06 elastic band in our DFT code (262 atoms): 690 s on one H100.", "HSE06 single point with a search for lower states in our DFT code, 3 runs (262 atoms): 59 to 102 s each on one H100.", "HISS single point with a search for lower states in our DFT code, 4 runs (262 atoms): 71 to 121 s each on one H100.", "r²SCAN displacements of hydrogen in our DFT code, 3 runs (262 atoms): 248 to 569 s each on 32 vCPUs (AMD EPYC, Intel Xeon)."]}